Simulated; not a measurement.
{"property": "capture of carriers at a defect's level", "host": "α-Al₂O₃", "formula": "Al2O3", "space_group": "R-3c", "defect": "Cl on a site of O next to an interstitial O", "symbol": "Cl_O–O_i", "level": "(0/-1)", "method": "Every value is calculated by DFT, and not measured, in our plane-wave PAW DFT code. Each is under its method's name: the screened hybrid HSE06; DD-r²SCAN, which is r²SCAN with a share of 1/ε∞ = 0.322 of unscreened exact exchange; the middle-range hybrid HISS; or plain r²SCAN, whose gap is too narrow. The cell has 190 sites, on r²SCAN's lattice, with one mean-value k-point and smooth cutoffs centred on 510 eV (HSE06 and HISS) and 540 eV (DD-r²SCAN and r²SCAN). Each charge's start came from a search of many sites, shapes and spins in r²SCAN and HSE06, on an earlier build. HSE06 relaxed those starts. To find two states that a downhill path joins, one charge's structure is then given the other charge and relaxed. Each method relaxed both states at those spins, and followed each along the line through the minima, with closed shells kept unpolarised. Lower electronic states were searched for at both minima's structures, and not at the other points. The points take a looser SCF tolerance than the default, which moved a test's energy by under 0.2 meV. Where the carrier leaves its orbital on the defect, the difference of the two curves is extended as a straight line. Levels have Kumagai and Oba's correction (Phys. Rev. B 89, 195205), and count from that method's own band edges. The ions beyond the cell are added, as a second vibration that a point charge displaces, to the relaxation energies, Huang–Rhys factors, light, barriers and cross-sections. Cross-sections follow Alkauskas, Yan and Van de Walle (Phys. Rev. B 90, 075202), on each method's anharmonic curves. All take HSE06's electron–phonon coupling with the bands within 26 meV of the edge, uncorrected for the cell's charge, and a point charge's Sommerfeld factor at HSE06's harmonic mean mass. That analysis is by our own code. There is no spin–orbit coupling, dispersion term, vibrational entropy or narrowing of the gap by vibrations.", "lab_check": {"result": "This kind missed most of the marks that were set before it was compared with measurements. Only its levels passed. The figures are HSE06's, mostly for Si, Ge and GaN, and no gate oxide or silicon nitride was checked.", "levels": "Passed in HSE06 and DD-r²SCAN, and missed in the other two. 55 of 57 were found, and missed by 0.13 eV on average (10% of the gap), and by up to 0.67. DD-r²SCAN's missed by 0.13, HISS's by 0.18 and r²SCAN's by 0.28. Differences within a host missed by 0.14 eV, which is 90% of their mean size, though those over 0.2 eV had the right sign in 93% of pairs. The only three in oxides (Ga₂O₃ and ZnO) were all about 0.4 eV too shallow (34 to 71% of their depth). HSE06's gaps of GaN and AlN are 8% too narrow, and the other hybrids' 5 to 16% too wide. Oxides' gaps may be further off.", "relaxation_energies": "Missed. 20 were too large by 0.17 eV on average (53% of the measured mean), as an offset and not a factor, and the other hybrids' were larger still. In GaN about 0.07 eV of that comes from how the measured ones are defined. Changes within a host were good to 28%, and those over 0.1 eV had the right sign in 96% of pairs. Ten phonon energies were 37% too low, largely as they leave out the ions beyond the cell.", "light": "Missed. All 16 energies were too low, by 0.45 eV on average (17%; DD-r²SCAN's missed by 12% and HISS's by 11%) and by up to 1.3 in ZnO, though changes over 0.2 eV within a host all had the right sign. Ten widths in GaN were within 11% on average, but their order was unreliable.", "cross_sections": "Missed badly. 30 of 44 got a value. The 16 that release under three times their relaxation energy were off by a median factor of 10, and by up to 10⁵. The other 14 were off by a median factor of about 6,000, and by up to 10¹⁰ or more, nearly all too low, as were all 7 at attractive centres.", "barriers": "Missed. The cross-sections' own had a value for only 11, which missed by 0.02 eV on average, or as much as their size. Of the 16 classical barriers on the curves, 8 were under 0.1 eV, and the rest were 0.12 to 2.3 eV. So a high barrier or a small cross-section here doesn't show that the real capture is slow."}, "known_error": "A random sample, of 69 levels of 25 defects, was repeated in HSE06 in a cell about twice as large, at one k-point. In gaps over 2 eV the levels moved by 0.3% of the gap on average, the relaxation energies by 1.5% of their mean and the barriers by 5% of theirs. In narrower gaps those were 1.3%, 7% and 27%, the last mostly in a few cases. Cross-sections typically moved under twofold, but at worst by over 10⁵ (in Ge). By the later, fuller set of those repeats, about one in nine distances between the minima, and one in seven Huang–Rhys factors, moved by 10% or more. Searching 26 crossings in all coordinates changed their barriers by about 20% of their mean, and lowered 5 by over 0.1 eV. In a small cell, VASP's HSE06 repeated 172 sums of the two relaxation energies to 0.3% of their mean in the wider gaps, and to 0.5% in the narrower. In one more it ended in another electronic state, and was 55% higher. A barrier that rests on an extended curve is rough. Searching 61 defects again, with three times the random moves, found a lower state at 7 of their 183 stable charges (4%).", "definitions": "Q is the mass-weighted distance along the straight line from the higher charge's minimum (x = 0) to the lower's (x = 1). A charge's relaxation energy is its energy at the other's structure above its own minimum. Its phonon energy is from the cell's curvature along Q about that minimum, and its Huang–Rhys factor counts the phonons in its relaxation. A barrier on the curves is the least classical energy at which the two states meet, with the carrier at its band's edge. Tunnelling or a crossing off the line can make a real activation energy far lower, and a repulsive centre's field adds to it. Marcus's is (released − λ)²/4λ, for the mean relaxation energy λ, where the two are within twofold. A capture is inverted if it releases more than the final charge's relaxation energy. Light's energies are vertical ones, between the level and that band's edge. They're given where they lie in the gap and both charges keep the carrier on the defect, and don't show that it glows. A width is at half height, for a Gaussian. It takes one vibration along the line for all those in the cell, and so is narrower than they would give wherever soft and stiff ones both take part. A cross-section is for direct capture by many phonons alone, into one final structure, and is the coefficient over √(3kT/m), with the density-of-states mass. It leaves out capture through excited or hydrogen-like states, other vibrations, Auger capture and light, so a real one can be far larger. The carrier is taken to be in its band, though many oxides trap holes by themselves. A host's atom between the sites, with an empty site beside it, has sometimes just swung aside by about 1 Å, with its bonds whole. A small v is a vacancy.", "notes_with_values_in_HSE06_unless_they_name_another_method": ["Some of these results are doubtful; see the notes after them."], "band_gap_eV": {"HSE06": 8.11, "DD-r²SCAN": 10.15, "HISS": 9.45, "r²SCAN": 7.15}, "level_above_valence_band_eV": {"HSE06": 3.31, "DD-r²SCAN": 4.34, "HISS": 3.81, "r²SCAN": 2.62}, "distance_between_the_minima_u½Å": {"HSE06": 3.62, "DD-r²SCAN": 3.73, "HISS": 3.69, "r²SCAN": 3.62}, "longest_move_of_an_atom_Å": {"HSE06": 0.4, "DD-r²SCAN": 0.41, "HISS": 0.4, "r²SCAN": 0.4}, "part_of_each_relaxation_energy_from_ions_beyond_the_cell_eV": 0.39, "states": [{"charge": 0, "net_spin_μB": 1, "structure_in_HSE06": "One Cl lies on a 4-fold site of O, with 4 Al at 2.12 to 2.41 Å and 7 O at 2.55 to 2.75 Å. One O lies between the sites, with 4 Al at 1.87 to 2.29 Å and 4 O at 1.87 to 2.39 Å. Those two atoms are 3.99 Å apart. Of the host's other atoms, these have drawn apart: Al–O from 1.97 to 2.63 Å.", "relaxation_energy_eV": {"HSE06": 2.53, "DD-r²SCAN": 2.86, "HISS": 2.82, "r²SCAN": 2.2}, "phonon_energy_meV": {"HSE06": 41, "DD-r²SCAN": 42, "HISS": 42, "r²SCAN": 40}, "Huang_Rhys_factor": {"HSE06": 56.0, "DD-r²SCAN": 62.0, "HISS": 61.0, "r²SCAN": 49.0}}, {"charge": -1, "net_spin_μB": 0, "structure_in_HSE06": "One Cl lies on a 4-fold site of O, with 4 Al at 2.12 to 2.44 Å and 6 O at 2.56 to 2.72 Å. One O lies between the sites, with 4 Al at 1.82 to 1.90 Å and 3 O at 2.13 to 2.31 Å. One O lies between the sites, with 4 Al at 1.86 to 1.92 Å and 3 O at 2.13 to 2.26 Å. A 4-fold site of O is empty, 5.08 Å from the Cl, 1.06 Å from the O and 1.14 Å from the O. Of the host's other atoms, these have drawn apart: Al–O from 1.97 to 2.59 Å.", "relaxation_energy_eV": {"HSE06": 2.7, "DD-r²SCAN": 2.88, "HISS": 2.87, "r²SCAN": 2.6}, "phonon_energy_meV": {"HSE06": 53, "DD-r²SCAN": 55, "HISS": 55, "r²SCAN": 53}, "Huang_Rhys_factor": {"HSE06": 47.0, "DD-r²SCAN": 49.0, "HISS": 49.0, "r²SCAN": 46.0}}], "electron_capture": {"reaction": "Cl_O–O_i(0) + e⁻ → Cl_O–O_i(-1)", "centre": "neutral", "energy_released_eV": {"HSE06": 4.8, "DD-r²SCAN": 5.81, "HISS": 5.64, "r²SCAN": 4.53}, "Marcus's_barrier_eV": {"HSE06": 0.46, "DD-r²SCAN": 0.75, "HISS": 0.68, "r²SCAN": 0.47}, "emitted_light_eV": {"HSE06": 2.1, "DD-r²SCAN": 2.93, "HISS": 2.77, "r²SCAN": 1.92}, "its_width_at_0_K_eV": {"HSE06": 0.76, "DD-r²SCAN": 0.77, "HISS": 0.78, "r²SCAN": 0.74}, "absorbed_light_that_frees_the_carrier_eV": {"HSE06": 7.33, "DD-r²SCAN": 8.67, "HISS": 8.46, "r²SCAN": 6.73}, "doubts_on_the_cross_section": "With the coupling at Cl_O–O_i(0) instead, HSE06 gives 5.9e-22 cm².", "direct_multiphonon_cross_section_at_300_K_cm²": {"HSE06": 1.5e-20, "DD-r²SCAN": "under 1e-24", "HISS": 4.5e-24, "r²SCAN": 7.2e-20}, "in_HSE06": {"coupling_eV_per_u½Å": 0.035, "coupling_taken_at": "Cl_O–O_i(-1)", "Sommerfeld_factor_at_300_K": 1.0, "coefficient_at_300_K_cm³_per_s": 2.8e-13, "cross_section_cm²": {"150 K": 4.2e-21, "450 K": 7.6e-20}, "its_activation_energy_near_300_K_eV": 0.08}}, "hole_capture": {"reaction": "Cl_O–O_i(-1) + h⁺ → Cl_O–O_i(0)", "centre": "attractive", "energy_released_eV": {"HSE06": 3.31, "DD-r²SCAN": 4.34, "HISS": 3.81, "r²SCAN": 2.62}, "barrier_rests_on_an_extended_curve_in": "HSE06, DD-r²SCAN, HISS and r²SCAN", "barrier_on_the_curves_eV": {"r²SCAN": 0.01}, "Marcus's_barrier_eV": {"HSE06": 0.05, "DD-r²SCAN": 0.19, "HISS": 0.08, "r²SCAN": 0.01}, "emitted_light_eV": {"HSE06": 0.78, "DD-r²SCAN": 1.48, "HISS": 0.98, "r²SCAN": 0.42}, "its_width_at_0_K_eV": {"DD-r²SCAN": 0.76, "HISS": 0.76}, "absorbed_light_that_frees_the_carrier_eV": {"HSE06": 6.01, "DD-r²SCAN": 7.22, "HISS": 6.68, "r²SCAN": 5.23}, "doubts_on_the_cross_section": "With the coupling at Cl_O–O_i(-1) instead, HSE06 gives 1.1e-16 cm². A value over 2.0e-14 cm² passes what s-wave scattering allows at 300 K, so it only shows that the capture is very fast.", "direct_multiphonon_cross_section_at_300_K_cm²": {"HSE06": 1.7e-14, "DD-r²SCAN": 1.4e-16, "HISS": 6.7e-15, "r²SCAN": 1.6e-13}, "its_range_among_the_hybrids_in_decades": 2.1, "in_HSE06": {"coupling_eV_per_u½Å": 0.022, "coupling_taken_at": "Cl_O–O_i(0)", "Sommerfeld_factor_at_300_K": 15.0, "coefficient_at_300_K_cm³_per_s": 1.4e-07, "cross_section_cm²": {"150 K": 2.7e-14, "450 K": 1.5e-14}, "its_activation_energy_near_300_K_eV": -0.01}}, "agreement_between_methods": {"the_level_lies": {"in the gap's lower half": "HSE06, DD-r²SCAN, HISS and r²SCAN"}, "the_lower_barrier_on_the_curves_is": {"the hole's": "HSE06, DD-r²SCAN, HISS and r²SCAN"}, "the_electron's_capture_is": {"inverted": "HSE06, DD-r²SCAN, HISS and r²SCAN"}, "the_hole's_capture_is": {"inverted": "HSE06, DD-r²SCAN, HISS and r²SCAN"}, "range_of_λ_among_the_hybrids_as_percent_of_its_mean": 9}, "atoms_in_HSE06": {"orbital_that_takes_the_carrier": "By Löwdin's projections at x = 0.5 and one k-point, which can make like atoms differ, it has 47% on O2 (mostly p), 33% on O1 (mostly p) and 6% on O7 (mostly p), and 2% on the half of the atoms that is furthest from the defect.", "bonds_and_near_distances_that_change_most_Å_from_0_to_-1": ["Al8–O2 2.692 → 1.922", "Al7–O1 2.291 → 1.904", "Al8–O8 1.977 → 2.331", "Al8–O9 2.000 → 2.350", "O1–O2 1.87 → 2.13", "Al7–O6 1.979 → 2.215", "O4–Al7 2.048 → 2.263"], "columns": "atom | place at x = 0, in Å from the defect's middle | move to x = 1, in Å | moments at x = 0 and 1, in μB | Bader charges likewise", "nearest_atoms": ["Cl1 | -0.87 -0.52 1.72 | 0.01 0.01 -0.01 | 0.00 0.00 | -0.92 -0.92", "O1 | 0.87 0.52 -1.72 | 0.14 0.18 0.05 | 0.38 0.00 | -1.39 -1.72", "O2 | 1.93 1.14 -3.13 | -0.01 0.12 -0.38 | 0.49 0.00 | -1.27 -1.71", "Al1 | -0.01 0.83 -3.34 | 0.08 0.03 0.04 | 0.01 0.00 | 2.60 2.59", "Al2 | 0.16 0.82 0.00 | 0.02 0.00 -0.06 | 0.02 0.00 | 2.58 2.58", "Al3 | 2.30 -0.60 -1.20 | -0.01 0.01 0.01 | 0.00 0.00 | 2.59 2.58", "O3 | 0.72 -0.96 -0.23 | -0.02 -0.01 -0.04 | 0.04 0.00 | -1.69 -1.72", "Al4 | -2.71 -0.56 2.78 | 0.02 0.00 0.00 | 0.00 0.00 | 2.57 2.57", "Al5 | 0.07 -2.26 0.84 | -0.01 0.01 -0.01 | 0.00 0.00 | 2.57 2.57", "Al6 | -0.03 0.98 3.15 | 0.01 0.01 0.00 | 0.00 0.00 | 2.58 2.58", "Al7 | 2.36 2.26 -1.74 | -0.08 -0.16 -0.15 | 0.01 0.00 | 2.59 2.59", "O4 | 0.91 2.42 -0.31 | -0.08 0.05 0.11 | 0.00 0.00 | -1.73 -1.72", "O5 | -1.05 -0.61 -2.60 | 0.05 0.04 0.03 | 0.00 0.00 | -1.72 -1.73", "O6 | 3.09 3.50 -0.38 | -0.02 0.00 0.02 | 0.00 0.00 | -1.72 -1.72", "O7 | 3.33 0.81 -4.85 | 0.15 -0.11 -0.08 | 0.04 0.00 | -1.70 -1.73", "Al8 | 2.32 2.22 -5.57 | -0.07 -0.16 0.34 | 0.00 0.00 | 2.59 2.59", "O8 | 1.62 3.49 -6.90 | -0.02 0.03 -0.02 | 0.00 0.00 | -1.72 -1.72", "O9 | 3.80 2.22 -6.92 | 0.05 0.00 -0.03 | 0.00 0.00 | -1.72 -1.72"]}, "curves_in_HSE06": {"columns": "x | Q in u½Å | the cell's energy in eV above its own minimum, of Cl_O–O_i(0) | of Cl_O–O_i(-1). Brackets mark a point that the curve leaves out, as one charge's electrons are changing their state there or before it, and a dash one that wasn't obtained.", "points": ["-0.90 | -3.25 | 2.625 | 7.685", "-0.68 | -2.46 | 1.421 | 5.964", "-0.46 | -1.67 | 0.620 | 4.545", "-0.24 | -0.88 | 0.162 | 3.370", "0.00 | 0.00 | 0.000 | 2.309", "0.25 | 0.91 | 0.154 | 1.423", "0.50 | 1.81 | 0.583 | 0.720", "0.75 | 2.72 | 1.250 | 0.214", "1.00 | 3.62 | 2.135 | 0.000", "1.21 | 4.39 | (2.751) | 0.239", "1.33 | 4.81 | – | 0.641", "1.45 | 5.27 | – | 1.459", "1.57 | 5.68 | – | 2.674"]}, "host_crystal": {"primitive_cell_Å": ["-4.7596 0.0000 0.0000", "2.3798 -4.1219 0.0000", "-2.3798 1.3740 4.3321"], "supercell_matrix": [[-2, -3, -1], [0, 2, -1], [3, 0, -1]], "nearest_image_Å": 12.7, "means_over_directions_in_r²SCAN": {"optical_permittivity": 3.1, "static_permittivity": 10.1, "mean_longitudinal_optical_phonon_meV": 108}, "masses_of_one_band_and_valley_in_HSE06": {"electron": {"density_of_states": 0.38, "harmonic_mean": 0.38}, "hole": {"density_of_states": 2.1, "harmonic_mean": 0.9}}}, "notes_on_the_results": {"notes_with_values_in_HSE06_unless_they_name_another_method": ["This Cl_O–O_i(0) lies 0.13 eV above the lowest that was found at that charge, and so is metastable. The level between the two charges' lowest states is at 3.44 eV from the valence band's edge.", "Cl_O–O_i(0) is never the lowest charge (a negative U), by at least 0.39 eV: +1 and -1 are equal at 3.83 eV from the valence band's edge.", "In r²SCAN the carrier changes its orbital on the defect between the minima. The curves keep to one orbital, so barriers beyond that change are less sure."]}, "run_times": ["HSE06 relaxation and search for lower electronic states in our DFT code, 4 runs (191 atoms): 18 to 27 s each on one H100.", "HSE06 in our DFT code: both charges' relaxations, the points of both curves, and the searches for lower electronic states (191 atoms): 223 s on one H100.", "HSE06 relaxation of the perfect supercell, and band edges in the primitive cell, in our DFT code (190 atoms): 22 s on one H200.", "HSE06 electron–phonon couplings with the band edges in our DFT code (191 atoms): 127 s on one H100.", "DD-r²SCAN in our DFT code: both charges' relaxations, the points of both curves, and the searches for lower electronic states (191 atoms): 186 s on one H100.", "DD-r²SCAN relaxation of the perfect supercell, and band edges in the primitive cell, in our DFT code (190 atoms): 14 s on one H200.", "HISS in our DFT code: both charges' relaxations, the points of both curves, and the searches for lower electronic states (191 atoms): 184 s on one H100.", "HISS relaxation of the perfect supercell, and band edges in the primitive cell, in our DFT code (190 atoms): 28 s on one H200.", "r²SCAN in our DFT code: both charges' relaxations, the points of both curves, and the searches for lower electronic states (191 atoms): 532 s on 32 vCPUs (Intel Xeon 6975P-C).", "r²SCAN relaxation of the perfect supercell, and band edges in the primitive cell, in our DFT code (190 atoms): 12 s on 32 vCPUs (AMD EPYC)."]}